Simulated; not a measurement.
{"formula": "PrFeGe3", "space_group": "I4mm", "property": "Bader charges", "method": {"name": "r²SCAN, with Bader's analysis of the density", "program": "our DFT code", "known_error": "In our tests on ten compounds of lanthanides with 4f in the core, our DFT code's charge on the lanthanide was 0.03 to 0.08 e higher than VASP's, and no other element's differed by more."}, "notes": ["Sites are numbered by element in the order of the structure's list, and are given only where an element's atoms differ by 0.05 e or more.", "A Bader charge is not an oxidation state: in a salt it's usually smaller, and in an alloy it also counts how the atoms share the space.", "Our own script averages the atoms' charges, and gives any maximum of the density on a bond between two like atoms of a non-metal or metalloid to those atoms.", "Electrons between the atoms, as in an electride, count as an atom's unless the density has a maximum there.", "The remaining notes are on the crystal's structure and ground state.", "Pr is calculated as trivalent, with its 4f electrons held in the core, so their moment and levels are left out. Its PAW file is pslibrary's, regenerated with an added f projector that was set by agreement with VASP.", "r²SCAN puts the magnetic metals Cr, Fe and Co too low in energy beside many of their compounds, so one that has been made can seem unstable, most of all where that element is among its competing phases.", "r²SCAN can give a metal moments that are too large, or that the real one lacks, and can choose the wrong order."], "caution": "The crystal's structure or ground state is in some doubt; see the notes after the results.", "values": {"mean_charges_e": {"Pr": 1.55, "Fe": -0.19, "Ge": -0.45}, "charges_of_unlike_sites_e": {"Ge1": -0.67, "Ge2": -0.35}, "mean_basin_volumes_Å3": {"Pr": 20.3, "Fe": 13.9, "Ge": 20.0}}, "structure": {"cell": {"a": 4.368, "c": 9.894}, "sites": [["Pr", "2a", 0, 0, 0], ["Fe", "2a", 0, 0, 0.3301], ["Ge", "2a", 0, 0, 0.5616], ["Ge", "4b", 0, 0.5, 0.2413]], "relaxed_in": "r²SCAN", "starting_structure": "a calculated one from the Materials Project"}, "ground_state": {"method": "r²SCAN", "program": "our DFT code", "energy_above_hull_meV_per_atom": 56, "magnetic_order_without_4f_moments": "ferromagnetic"}, "notes_on_the_results": {"notes": ["The remaining notes are on the crystal's structure and ground state.", "Learned potentials relaxed some other structures of this formula and put them higher, and DFT didn't calculate them, so one may still be lower."]}, "run_times": {"this_property": ["Our DFT code, r²SCAN single point with Bader charges (5 atoms, 1,024 k-points, spin-polarised): 78 s on 4 vCPUs (AMD EPYC)."]}}